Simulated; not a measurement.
{"formula": "KCdRhF6", "space_group": "Imma", "property": "effective masses", "method": {"name": "r²SCAN without spin–orbit coupling or phonons, as the bare bands' conductivity masses, averaged over each edge's carriers at 300 K", "program": "The DFT code and BoltzTraP2 26.3.1"}, "notes": ["A carrier's mass is the harmonic mean over directions.", "The distance to the next band is the least at one k-point, among the states within 0.1 eV of the edge.", "Values are capped at 50 mₑ. A heavier mass is only rough, and the interpolation's noise can make it far too light.", "Coordinates of k are in the reciprocal axes of the conventional cell.", "The remaining notes are on the crystal's structure and ground state.", "In our tests on compounds of Rh, Ir, Pd, Pt or Au with oxygen or a halogen, the gap in r²SCAN was typically 30 to 50% narrower than HSE06's, which may itself be too wide."], "caution": "Some of these results are doubtful; see the notes after them.", "values": {"electron_mass_mₑ": 2.1, "electron_masses_by_direction_mₑ": {"along b": 0.72, "along a": 28, "along c": 28}, "electron_density_of_states_mass_mₑ": 4.8, "effective_density_of_conduction_states_at_300_K_per_cm3": 2.6e+20, "conduction_bottom_at": "Γ", "distance_to_the_next_conduction_band_eV": 0.96, "hole_mass_mₑ": 4.7, "hole_masses_by_direction_mₑ": {"along b": 1.6, "along a": 45, "along c": "over 50"}, "hole_density_of_states_mass_mₑ": 10, "effective_density_of_valence_states_at_300_K_per_cm3": 8.3e+20, "valence_top_at": "zone-boundary point k = (0, 0, 1)", "distance_to_the_next_valence_band_eV": 0.03}, "structure": {"cell": {"a": 7.461, "b": 7.525, "c": 10.837}, "sites": [["K", "4e", 0, 0.25, 0.602], ["Cd", "4c", 0.25, 0.25, 0.25], ["Rh", "4a", 0, 0, 0], ["F", "4e", 0, 0.25, 0.3531], ["F", "4e", 0, 0.25, 0.9429], ["F", "16j", 0.1933, 0.023, 0.1233]], "relaxed_in": "r²SCAN", "starting_structure": "a calculated one from the Alexandria database"}, "ground_state": {"method": "r²SCAN", "program": "dft", "energy_above_hull_meV_per_atom": 60, "magnetic_order": "none"}, "notes_on_the_results": {"notes": ["The valence band comes within 0.02 eV of its top at Γ too.", "Holes, whose edge lies at the zone-boundary point k = (0, 0, 1): 1.63 mₑ along b, 44.8 along a and over 450 along c, with a harmonic mean of 4.70. Their band comes within 0.02 eV of that edge at Γ, where the gap counts as direct. Their density-of-states mass, with all bands and valleys, is 10.3 mₑ. At the edge's own wavevector, the next band lies 0.18 eV lower. Among the states within 0.1 eV of the edge, that vertical distance falls to about 0.03 eV.", "The gap of these bands, 1.61 eV, is well under HSE06's with spin–orbit coupling, 3.40, but HSE06 can overstate the gaps of such compounds, so either may be the nearer."], "on_the_method": {"known_error": "We have no test on bands as narrow as its holes', whose masses depend strongly on the functional, and whose real carriers often hop as small polarons."}}, "run_times": {"this_property": ["r²SCAN single point with band energies, 5 runs (18 atoms, 3×3×3 k-mesh): from 4 s (bands at 40 k-points) to 40 s (bands at 320 k-points) on 16 vCPUs, summing to 82 s.", "r²SCAN single point with band energies (18 atoms, 3×3×3 k-mesh, bands at 1 k-point): 8 s on 4 vCPUs (Intel Xeon).", "BoltzTraP2, band interpolation and Boltzmann transport (18 atoms, 7 bands, 505 irreducible k-points): 5 s on 4 vCPUs (AMD EPYC).", "Together these used 23 vCPU-minutes."]}}